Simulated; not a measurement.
{"material": "VPt on H-terminated diamond(001)", "family": "contacts to diamond", "design": {"semiconductor": "diamond", "face": "(001)", "contact": "VPt", "termination": "H"}, "name": "VPt on H-terminated diamond(001)", "semiconductor": "diamond", "semiconductor_face": "(001)", "contact": "VPt", "contact_structure": "relaxed from COD 1538690", "contact_space_group": "P4/mmm", "spin": "none, so any magnetic order is left out", "terminating_element": "H", "segregated_element": null, "method": "Periodic cells of alternating semiconductor and contact, each with two interfaces and its own orientation of the contact, which takes the strain. The learned potential PET-MAD chose each cell's endings and arrangement. Our DFT code then relaxed all but the semiconductor's middle in r²SCAN (PAW, 480 eV). A barrier joins r²SCAN's Fermi level to the bulk's HSE06 band edges through the electrostatic potential in that middle, with spin–orbit coupling in the valence edge. It and the interface energy are means of the cell's two interfaces. The interface energy is against the bulk semiconductor and the strained contact, whose strain energy is the learned potential's, at the chemical potentials given, which are in the middle of any range that is left free, and against the pure element for any added atoms. That with no reservoir has each cell at the potentials that favour it least, of those that the two crystals allow. A relaxation has settled once its forces are under 0.12 eV/Å and the next step promises under 0.03 eV, or once they are under 0.35 eV/Å and two steps have gained under 0.03 eV.", "check_against_measurements": {"summary": "This method failed its comparison with measurements on such contacts. Against published hole barriers of 38 contacts on bare or terminated diamond, it was 0.62 eV off (root mean square), and 0.31 eV too high on average. The difference between two contacts or terminations was 0.66 eV off, which ties with the 0.67 eV of predicting none. Compounds and interface energies are unchecked. That comparison came before terminated faces were made to keep their order, and a rerun of most of those cases was no better. The calculated gap is 5.30 eV, against a measured 5.47 (as quoted by Baumann and Nemanich, Journal of Applied Physics 83, 2072, 1998). So these values are this method's, and aren't known to be a real contact's.", "properties": {}}, "notes": ["every interface is clean and at 0 K; the search lets the outer 3 to 4 Å of each crystal mix, which for a reactive metal can take up most or all of the contact, as that may be only 11 Å thick", "the search is short and can miss the lowest arrangement, and the barriers have no image lowering or band bending", "the k-mesh is shifted to leave out the zone's centre, so states at a band's very edge aren't sampled; a negative barrier means that the Fermi level lies in the band, and its size is rough", "VASP supplied the band edges' small steps from the k-mesh to the true extrema, and the spin–orbit shift", "each face has one terminating atom for each of its outer atoms, and the search favoured arrangements that keep that layer on it under the contact"], "caution": "Some of these results are doubtful; see the notes after them.", "electron_barrier_eV": 4.9, "hole_barrier_eV": 0.4, "hse06_band_gap_eV": 5.3, "interface_energy_J_per_m2": 2.52, "interface_energy_with_no_reservoir_J_per_m2": 2.78, "values_are": "means over the cells", "cells_without_a_result": 0, "barrier_standard_error_eV": 0.1, "barrier_standard_error_is": "from the 0.14 eV by which such a contact's cells usually scatter", "chemical_potentials_against_the_elements_eV": {"C": 0.0, "V": -0.62, "Pt": -0.62}, "cells": [{"contact_face": "(101)", "contact_strains_percent": [6.6, -6.2], "area_angstrom2": 25.4, "formula": "C88H8Pt14V14", "electron_barrier_eV": 4.88, "hole_barrier_eV": 0.42, "interface_energy_J_per_m2": 2.52, "rough_electron_barriers_at_the_semiconductors_upper_and_lower_faces_from_the_field_in_its_middle_eV": [4.81, 4.94], "k_mesh": [6, 6, 1], "largest_force_eV_per_angstrom": 0.308, "relaxation_settled": true, "thickest_mixed_layer_angstrom": 0.0, "contact_atoms": 28, "contact_atoms_over_3.6_angstrom_from_the_semiconductors": 28, "structure_from_the_learned_potential": {"lattice_angstrom": [[5.035, 0.0, 0.0], [0.0, 5.035, 0.0], [-0.824, 0.832, 39.727]], "species": ["V", "Pt", "Pt", "V", "V", "V", "Pt", "Pt", "H", "H", "H", "H", "C", "C", "C", "C", "C", "C", "C", "C", "C", "C", "C", "C", "C", "C", "C", "C", "C", "C", "C", "C", "C", "C", "C", "C", "C", "C", "C", "C", "C", "C", "C", "C", "C", "C", "C", "C", "C", "C", "C", "C", "C", "C", "C", "C", "C", "C", "C", "C", "C", "C", "C", "C", "C", "C", "C", "C", "C", "C", "C", "C", "C", "C", "C", "C", "C", "C", "C", "C", "C", "C", "C", "C", "C", "C", "C", "C", "C", "C", "C", "C", "C", "C", "C", "C", "C", "C", "C", "C", "H", "H", "H", "H", "Pt", "Pt", "V", "V", "Pt", "V", "V", "Pt", "Pt", "Pt", "V", "V", "Pt", "Pt", "V", "V", "Pt", "Pt", "V", "V"], "cartesian_positions_angstrom": [[2.715, 2.909, -15.936], [0.224, 1.616, -15.982], [0.213, 4.136, -15.969], [2.7, 0.288, -15.849], [1.207, 2.871, -13.947], [3.682, 4.448, -13.824], [3.652, 1.941, -13.719], [1.245, 0.318, -13.663], [2.518, 3.76, -10.709], [0.002, 3.76, -10.718], [2.522, 1.273, -10.713], [0.002, 1.279, -10.715], [2.525, 3.326, -9.707], [0.004, 3.326, -9.714], [2.52, 1.709, -9.711], [0.004, 1.712, -9.711], [1.263, 3.679, -8.903], [1.261, 1.354, -8.902], [3.785, 3.685, -8.904], [3.781, 1.356, -8.904], [1.262, 5.034, -8.092], [3.778, 0.002, -8.092], [1.264, 2.516, -7.912], [3.781, 2.52, -7.911], [2.521, 5.041, -7.169], [0.001, 5.041, -7.164], [2.521, 2.521, -7.06], [0.005, 2.519, -7.055], [2.52, 1.246, -6.224], [0.0, 1.244, -6.221], [2.517, 3.798, -6.226], [0.0, 3.798, -6.219], [1.258, 1.244, -5.338], [3.78, 1.247, -5.338], [1.26, 3.795, -5.334], [3.775, 3.791, -5.336], [1.258, 2.52, -4.456], [3.777, 2.519, -4.454], [1.258, 0.002, -4.441], [3.779, 5.038, -4.446], [2.518, 2.518, -3.561], [2.518, 0.0, -3.561], [0.0, 2.518, -3.561], [0.0, 0.0, -3.561], [2.518, 3.777, -2.67], [2.518, 1.259, -2.67], [0.0, 3.777, -2.67], [0.0, 1.259, -2.67], [3.777, 1.259, -1.78], [3.777, 3.777, -1.78], [1.259, 1.259, -1.78], [1.259, 3.777, -1.78], [3.777, 2.518, -0.89], [3.777, 5.036, -0.89], [1.259, 2.518, -0.89], [1.259, 5.036, -0.89], [0.0, 0.0, 0.0], [0.0, 2.518, 0.0], [2.518, 0.0, 0.0], [2.518, 2.518, 0.0], [0.0, 1.259, 0.89], [0.0, 3.777, 0.89], [2.518, 1.259, 0.89], [2.518, 3.777, 0.89], [1.259, 3.777, 1.78], [1.259, 1.259, 1.78], [3.777, 3.777, 1.78], [3.777, 1.259, 1.78], [1.259, 0.0, 2.67], [1.259, 2.518, 2.67], [3.777, 0.0, 2.67], [3.777, 2.518, 2.67], [2.518, 2.518, 3.561], [2.518, 0.0, 3.561], [5.036, 2.518, 3.561], [5.036, 0.0, 3.561], [2.512, 1.245, 4.452], [2.514, 3.789, 4.448], [5.032, 3.792, 4.453], [5.034, 1.245, 4.453], [1.256, 1.251, 5.347], [3.773, 1.243, 5.34], [3.771, 3.792, 5.341], [1.258, 3.794, 5.34], [3.774, 2.518, 6.179], [1.256, 2.525, 6.184], [3.77, -0.0, 6.286], [1.255, 0.001, 6.285], [5.032, 2.521, 7.034], [2.516, 2.518, 7.032], [2.512, -0.001, 7.213], [5.031, 5.036, 7.212], [2.511, 3.681, 8.023], [5.035, 1.356, 8.026], [5.029, 3.684, 8.029], [2.514, 1.354, 8.023], [1.258, 1.716, 8.833], [3.768, 3.324, 8.833], [3.773, 1.709, 8.837], [1.253, 3.329, 8.837], [3.776, 3.752, 9.84], [1.256, 1.297, 9.841], [3.779, 1.268, 9.838], [1.241, 3.763, 9.84], [0.665, 2.446, 12.853], [0.732, 4.963, 12.859], [3.377, 1.151, 12.964], [3.377, 3.739, 12.966], [2.524, 2.442, 15.009], [4.975, 1.182, 14.991], [4.975, 3.702, 14.992], [2.523, 4.96, 15.026], [0.825, 2.443, 17.181], [0.823, 4.961, 17.188], [3.306, 3.702, 17.258], [3.307, 1.184, 17.259], [4.314, 2.446, 19.425], [4.307, 4.964, 19.429], [1.802, 3.703, 19.38], [1.798, 1.186, 19.383], [2.632, 2.442, 21.606], [2.628, 4.964, 21.603], [5.218, 3.7, 21.575], [5.246, 1.195, 21.573]]}, "structure_relaxed_in_r2scan": {"lattice_angstrom": [[5.035, 0.0, 0.0], [0.0, 5.035, 0.0], [-0.883, 0.863, 39.638]], "species": ["V", "Pt", "Pt", "V", "V", "V", "Pt", "Pt", "H", "H", "H", "H", "C", "C", "C", "C", "C", "C", "C", "C", "C", "C", "C", "C", "C", "C", "C", "C", "C", "C", "C", "C", "C", "C", "C", "C", "C", "C", "C", "C", "C", "C", "C", "C", "C", "C", "C", "C", "C", "C", "C", "C", "C", "C", "C", "C", "C", "C", "C", "C", "C", "C", "C", "C", "C", "C", "C", "C", "C", "C", "C", "C", "C", "C", "C", "C", "C", "C", "C", "C", "C", "C", "C", "C", "C", "C", "C", "C", "C", "C", "C", "C", "C", "C", "C", "C", "C", "C", "C", "C", "H", "H", "H", "H", "Pt", "Pt", "V", "V", "Pt", "V", "V", "Pt", "Pt", "Pt", "V", "V", "Pt", "Pt", "V", "V", "Pt", "Pt", "V", "V"], "cartesian_positions_angstrom": [[2.716, 2.859, -15.968], [0.226, 1.579, -16.012], [0.213, 4.117, -15.992], [2.692, 0.218, -15.84], [1.196, 2.833, -14.018], [3.658, 4.367, -13.808], [3.626, 1.859, -13.763], [1.195, 0.278, -13.701], [2.513, 3.75, -10.72], [0.003, 3.751, -10.734], [2.517, 1.278, -10.732], [0.002, 1.28, -10.739], [2.517, 3.322, -9.712], [-0.0, 3.323, -9.726], [2.518, 1.702, -9.724], [-0.0, 1.703, -9.729], [1.254, 3.686, -8.911], [1.258, 1.349, -8.915], [3.78, 3.685, -8.911], [3.779, 1.348, -8.915], [1.264, 5.036, -8.104], [3.777, 0.0, -8.104], [1.26, 2.516, -7.921], [3.775, 2.515, -7.92], [2.52, 5.036, -7.174], [0.003, 5.035, -7.181], [2.517, 2.519, -7.068], [0.0, 2.52, -7.073], [2.518, 1.246, -6.23], [-0.001, 1.246, -6.238], [2.518, 3.791, -6.23], [0.0, 3.792, -6.234], [1.255, 1.247, -5.343], [3.78, 1.247, -5.342], [1.258, 3.794, -5.343], [3.778, 3.794, -5.343], [1.259, 2.52, -4.456], [3.776, 2.521, -4.456], [1.259, 0.002, -4.446], [3.777, 5.037, -4.446], [2.518, 2.518, -3.561], [2.518, 0.0, -3.561], [0.0, 2.518, -3.561], [0.0, 0.0, -3.561], [2.518, 3.777, -2.67], [2.518, 1.259, -2.67], [0.0, 3.777, -2.67], [0.0, 1.259, -2.67], [3.777, 1.259, -1.78], [3.777, 3.777, -1.78], [1.259, 1.259, -1.78], [1.259, 3.777, -1.78], [3.777, 2.518, -0.89], [3.777, 5.036, -0.89], [1.259, 2.518, -0.89], [1.259, 5.036, -0.89], [0.0, 0.0, 0.0], [0.0, 2.518, 0.0], [2.518, 0.0, 0.0], [2.518, 2.518, 0.0], [0.0, 1.259, 0.89], [0.0, 3.777, 0.89], [2.518, 1.259, 0.89], [2.518, 3.777, 0.89], [1.259, 3.777, 1.78], [1.259, 1.259, 1.78], [3.777, 3.777, 1.78], [3.777, 1.259, 1.78], [1.259, 0.0, 2.67], [1.259, 2.518, 2.67], [3.777, 0.0, 2.67], [3.777, 2.518, 2.67], [2.518, 2.518, 3.561], [2.518, 0.0, 3.561], [5.036, 2.518, 3.561], [5.036, 0.0, 3.561], [2.519, 1.245, 4.451], [2.519, 3.79, 4.45], [5.035, 3.79, 4.452], [5.034, 1.245, 4.452], [1.259, 1.242, 5.34], [3.776, 1.245, 5.343], [3.776, 3.79, 5.342], [1.26, 3.787, 5.34], [3.778, 2.518, 6.181], [1.256, 2.515, 6.178], [3.778, -0.001, 6.289], [1.253, -0.004, 6.287], [5.036, 2.517, 7.033], [2.516, 2.518, 7.028], [2.515, -0.0, 7.21], [5.034, 5.036, 7.22], [2.519, 3.687, 8.02], [5.031, 1.349, 8.027], [5.036, 3.686, 8.025], [2.517, 1.348, 8.019], [1.259, 1.704, 8.83], [3.776, 3.326, 8.831], [3.771, 1.706, 8.835], [1.261, 3.324, 8.829], [3.781, 3.754, 9.841], [1.255, 1.28, 9.841], [3.777, 1.278, 9.845], [1.259, 3.75, 9.838], [0.722, 2.44, 12.697], [0.862, 4.958, 12.74], [3.423, 1.17, 12.882], [3.424, 3.716, 12.88], [2.542, 2.44, 14.939], [4.995, 1.176, 14.836], [4.994, 3.699, 14.835], [2.56, 4.957, 14.972], [0.832, 2.438, 17.07], [0.836, 4.956, 17.082], [3.364, 3.697, 17.155], [3.363, 1.18, 17.16], [4.339, 2.442, 19.324], [4.331, 4.961, 19.328], [1.8, 3.696, 19.281], [1.811, 1.182, 19.272], [2.615, 2.439, 21.485], [2.629, 4.963, 21.49], [5.237, 3.7, 21.499], [5.293, 1.203, 21.471]]}}, {"contact_face": "(100)", "contact_strains_percent": [-2.8, -6.2], "area_angstrom2": 38.0, "formula": "C120H12Pt20V16", "electron_barrier_eV": 4.93, "hole_barrier_eV": 0.37, "interface_energy_J_per_m2": 2.52, "k_mesh": [6, 4, 1], "largest_force_eV_per_angstrom": 0.169, "relaxation_settled": true, "thickest_mixed_layer_angstrom": 0.0, "contact_atoms": 36, "contact_atoms_over_3.6_angstrom_from_the_semiconductors": 36, "structure_from_the_learned_potential": {"lattice_angstrom": [[5.035, 0.0, 0.0], [0.0, 7.553, 0.0], [-1.368, -3.195, 35.765]], "species": ["Pt", "Pt", "Pt", "Pt", "V", "V", "V", "V", "Pt", "Pt", "Pt", "Pt", "H", "H", "H", "H", "H", "H", "C", "C", "C", "C", "C", "C", "C", "C", "C", "C", "C", "C", "C", "C", "C", "C", "C", "C", "C", "C", "C", "C", "C", "C", "C", "C", "C", "C", "C", "C", "C", "C", "C", "C", "C", "C", "C", "C", "C", "C", "C", "C", "C", "C", "C", "C", "C", "C", "C", "C", "C", "C", "C", "C", "C", "C", "C", "C", "C", "C", "C", "C", "C", "C", "C", "C", "C", "C", "C", "C", "C", "C", "C", "C", "C", "C", "C", "C", "C", "C", "C", "C", "C", "C", "C", "C", "C", "C", "C", "C", "C", "C", "C", "C", "C", "C", "C", "C", "C", "C", "C", "C", "C", "C", "C", "C", "C", "C", "C", "C", "C", "C", "C", "C", "C", "C", "C", "C", "C", "C", "H", "H", "H", "H", "H", "H", "Pt", "Pt", "Pt", "Pt", "V", "V", "V", "V", "Pt", "Pt", "Pt", "Pt", "V", "V", "V", "V", "Pt", "Pt", "Pt", "Pt", "V", "V", "V", "V"], "cartesian_positions_angstrom": [[3.574, 7.162, -15.304], [1.056, 7.207, -15.263], [1.056, 3.076, -15.297], [3.574, 3.061, -15.261], [4.83, 5.128, -13.993], [2.314, 5.127, -13.995], [2.316, 1.349, -13.592], [4.829, 1.348, -13.593], [3.57, 6.876, -12.499], [1.054, 6.87, -12.484], [3.572, 3.385, -12.482], [1.055, 3.371, -12.504], [1.24, 3.76, -9.84], [1.231, 6.294, -9.84], [3.802, 1.254, -9.841], [3.801, 3.773, -9.839], [1.245, 1.25, -9.834], [3.808, 6.304, -9.841], [0.811, 6.297, -8.829], [0.81, 1.26, -8.832], [4.228, 1.262, -8.835], [0.811, 3.775, -8.833], [4.23, 6.296, -8.83], [4.233, 3.774, -8.831], [1.169, 2.518, -8.021], [1.166, 0.005, -8.019], [3.874, 2.519, -8.019], [1.166, 5.034, -8.022], [3.874, 5.033, -8.02], [3.875, 0.004, -8.016], [2.522, 2.517, -7.21], [2.518, 0.003, -7.205], [2.519, 5.033, -7.208], [5.039, 2.518, -7.032], [0.003, 5.034, -7.027], [5.04, 7.56, -7.028], [2.517, 3.774, -6.281], [2.516, 1.263, -6.281], [2.518, 6.293, -6.283], [5.035, 1.262, -6.177], [0.001, 6.298, -6.182], [0.002, 3.774, -6.178], [3.765, 6.295, -5.34], [1.274, 3.77, -5.338], [1.272, 1.262, -5.338], [3.762, 1.263, -5.338], [1.271, 6.296, -5.338], [3.764, 3.773, -5.34], [3.765, 0.002, -4.451], [1.275, 2.517, -4.444], [1.274, 5.031, -4.453], [3.762, 5.035, -4.452], [1.271, 0.004, -4.449], [3.76, 2.518, -4.446], [2.518, 0.0, -3.561], [2.518, 2.518, -3.561], [2.518, 5.036, -3.561], [0.0, 0.0, -3.561], [0.0, 2.518, -3.561], [0.0, 5.036, -3.561], [2.518, 1.259, -2.67], [2.518, 3.777, -2.67], [2.518, 6.294, -2.67], [0.0, 1.259, -2.67], [0.0, 3.777, -2.67], [5.036, 6.294, -2.67], [3.777, 6.294, -1.78], [3.777, 1.259, -1.78], [3.777, 3.777, -1.78], [1.259, 6.294, -1.78], [1.259, 1.259, -1.78], [1.259, 3.777, -1.78], [3.777, 7.553, -0.89], [3.777, 2.518, -0.89], [3.777, 5.036, -0.89], [1.259, 7.553, -0.89], [1.259, 2.518, -0.89], [1.259, 5.036, -0.89], [0.0, 5.036, 0.0], [0.0, 0.0, 0.0], [0.0, 2.518, 0.0], [2.518, 5.036, 0.0], [2.518, 0.0, 0.0], [2.518, 2.518, 0.0], [0.0, 6.294, 0.89], [0.0, 1.259, 0.89], [0.0, 3.777, 0.89], [2.518, 6.294, 0.89], [2.518, 1.259, 0.89], [2.518, 3.777, 0.89], [1.259, 3.777, 1.78], [1.259, 6.294, 1.78], [1.259, 1.259, 1.78], [3.777, 3.777, 1.78], [3.777, 6.294, 1.78], [3.777, 1.259, 1.78], [1.259, 5.036, 2.67], [1.259, 7.553, 2.67], [1.259, 2.518, 2.67], [3.777, 5.036, 2.67], [3.777, 7.553, 2.67], [3.777, 2.518, 2.67], [2.518, 2.518, 3.561], [2.518, 5.036, 3.561], [2.518, 0.0, 3.561], [5.036, 2.518, 3.561], [5.036, 5.036, 3.561], [5.036, 0.0, 3.561], [2.529, 6.293, 4.449], [2.529, 3.78, 4.449], [-0.013, 3.775, 4.45], [5.026, 1.26, 4.453], [5.024, 6.295, 4.45], [2.526, 1.256, 4.449], [1.259, 6.298, 5.295], [1.257, 3.779, 5.289], [1.258, 1.258, 5.294], [3.777, 3.778, 5.388], [3.776, 6.295, 5.39], [3.773, 1.26, 5.388], [1.255, 5.035, 6.144], [1.26, 0.003, 6.146], [1.259, 2.521, 6.14], [3.774, 5.038, 6.316], [3.775, -0.0, 6.318], [3.775, 2.519, 6.314], [0.09, 5.038, 7.128], [2.42, 5.036, 7.127], [2.418, 7.557, 7.134], [0.095, 2.519, 7.129], [0.096, 7.558, 7.126], [2.42, 2.52, 7.128], [0.447, 3.778, 7.936], [2.061, 3.779, 7.936], [2.066, 1.266, 7.941], [0.452, 1.261, 7.938], [2.066, 6.295, 7.939], [0.447, 6.297, 7.941], [0.016, 3.777, 8.945], [2.482, 3.782, 8.944], [2.494, 1.272, 8.947], [0.027, 1.266, 8.946], [2.499, 6.293, 8.946], [0.028, 6.3, 8.95], [2.521, 5.505, 11.58], [4.985, 3.978, 11.689], [0.866, 1.369, 11.658], [3.393, 0.596, 11.902], [0.177, 6.47, 12.32], [2.583, 3.158, 12.386], [4.659, 2.304, 13.673], [2.196, 6.24, 13.883], [4.797, 4.828, 14.242], [2.168, 1.201, 14.199], [4.774, -0.096, 14.763], [2.283, 3.793, 14.84], [3.438, 5.736, 16.289], [3.488, 1.9, 16.262], [1.004, 5.728, 16.32], [0.893, 1.94, 16.25], [4.727, 0.093, 17.648], [4.725, 3.751, 17.651], [2.208, 0.104, 17.68], [2.21, 3.779, 17.647], [3.466, 5.706, 18.948], [3.469, 1.935, 19.187], [0.945, 5.702, 18.955], [0.949, 1.936, 19.182]]}, "structure_relaxed_in_r2scan": {"lattice_angstrom": [[5.035, 0.0, 0.0], [0.0, 7.553, 0.0], [-1.352, -3.228, 35.828]], "species": ["Pt", "Pt", "Pt", "Pt", "V", "V", "V", "V", "Pt", "Pt", "Pt", "Pt", "H", "H", "H", "H", "H", "H", "C", "C", "C", "C", "C", "C", "C", "C", "C", "C", "C", "C", "C", "C", "C", "C", "C", "C", "C", "C", "C", "C", "C", "C", "C", "C", "C", "C", "C", "C", "C", "C", "C", "C", "C", "C", "C", "C", "C", "C", "C", "C", "C", "C", "C", "C", "C", "C", "C", "C", "C", "C", "C", "C", "C", "C", "C", "C", "C", "C", "C", "C", "C", "C", "C", "C", "C", "C", "C", "C", "C", "C", "C", "C", "C", "C", "C", "C", "C", "C", "C", "C", "C", "C", "C", "C", "C", "C", "C", "C", "C", "C", "C", "C", "C", "C", "C", "C", "C", "C", "C", "C", "C", "C", "C", "C", "C", "C", "C", "C", "C", "C", "C", "C", "C", "C", "C", "C", "C", "C", "H", "H", "H", "H", "H", "H", "Pt", "Pt", "Pt", "Pt", "V", "V", "V", "V", "Pt", "Pt", "Pt", "Pt", "V", "V", "V", "V", "Pt", "Pt", "Pt", "Pt", "V", "V", "V", "V"], "cartesian_positions_angstrom": [[3.556, 7.069, -15.428], [1.038, 7.122, -15.31], [1.039, 3.271, -15.431], [3.558, 3.138, -15.34], [4.823, 5.137, -14.004], [2.298, 5.139, -14.009], [2.31, 1.379, -13.83], [4.808, 1.381, -13.833], [3.558, 6.991, -12.617], [1.042, 6.964, -12.513], [3.563, 3.348, -12.506], [1.046, 3.287, -12.59], [1.234, 3.777, -9.841], [1.24, 6.299, -9.842], [3.799, 1.26, -9.843], [3.8, 3.777, -9.839], [1.233, 1.26, -9.843], [3.809, 6.297, -9.842], [0.812, 6.294, -8.831], [0.811, 1.26, -8.833], [4.226, 1.259, -8.835], [0.81, 3.774, -8.83], [4.229, 6.297, -8.83], [4.227, 3.78, -8.828], [1.168, 2.516, -8.023], [1.168, -0.0, -8.023], [3.867, 2.518, -8.026], [1.17, 5.034, -8.022], [3.868, 5.039, -8.022], [3.868, 0.002, -8.024], [2.517, 2.517, -7.216], [2.519, -0.0, -7.215], [2.521, 5.035, -7.214], [5.035, 2.519, -7.033], [0.001, 5.038, -7.028], [5.034, 7.552, -7.029], [2.518, 3.776, -6.288], [2.521, 1.258, -6.288], [2.517, 6.294, -6.287], [5.038, 1.26, -6.183], [0.001, 6.295, -6.177], [-0.001, 3.777, -6.181], [3.763, 6.293, -5.339], [1.273, 3.778, -5.34], [1.275, 1.259, -5.342], [3.766, 1.259, -5.342], [1.273, 6.295, -5.339], [3.763, 3.773, -5.341], [3.763, 0.0, -4.452], [1.272, 2.518, -4.452], [1.274, 5.037, -4.451], [3.762, 5.031, -4.453], [1.274, 0.001, -4.452], [3.762, 2.516, -4.45], [2.518, 0.0, -3.561], [2.518, 2.518, -3.561], [2.518, 5.036, -3.561], [0.0, 0.0, -3.561], [0.0, 2.518, -3.561], [0.0, 5.036, -3.561], [2.518, 1.259, -2.67], [2.518, 3.777, -2.67], [2.518, 6.294, -2.67], [0.0, 1.259, -2.67], [0.0, 3.777, -2.67], [5.036, 6.294, -2.67], [3.777, 6.294, -1.78], [3.777, 1.259, -1.78], [3.777, 3.777, -1.78], [1.259, 6.294, -1.78], [1.259, 1.259, -1.78], [1.259, 3.777, -1.78], [3.777, 7.553, -0.89], [3.777, 2.518, -0.89], [3.777, 5.036, -0.89], [1.259, 7.553, -0.89], [1.259, 2.518, -0.89], [1.259, 5.036, -0.89], [0.0, 5.036, 0.0], [0.0, 0.0, 0.0], [0.0, 2.518, 0.0], [2.518, 5.036, 0.0], [2.518, 0.0, 0.0], [2.518, 2.518, 0.0], [0.0, 6.294, 0.89], [0.0, 1.259, 0.89], [0.0, 3.777, 0.89], [2.518, 6.294, 0.89], [2.518, 1.259, 0.89], [2.518, 3.777, 0.89], [1.259, 3.777, 1.78], [1.259, 6.294, 1.78], [1.259, 1.259, 1.78], [3.777, 3.777, 1.78], [3.777, 6.294, 1.78], [3.777, 1.259, 1.78], [1.259, 5.036, 2.67], [1.259, 7.553, 2.67], [1.259, 2.518, 2.67], [3.777, 5.036, 2.67], [3.777, 7.553, 2.67], [3.777, 2.518, 2.67], [2.518, 2.518, 3.561], [2.518, 5.036, 3.561], [2.518, 0.0, 3.561], [5.036, 2.518, 3.561], [5.036, 5.036, 3.561], [5.036, 0.0, 3.561], [2.527, 6.294, 4.45], [2.528, 3.778, 4.449], [-0.011, 3.778, 4.451], [5.026, 1.258, 4.449], [5.026, 6.295, 4.449], [2.53, 1.257, 4.45], [1.258, 6.293, 5.291], [1.26, 3.775, 5.294], [1.259, 1.259, 5.293], [3.774, 3.778, 5.395], [3.778, 6.294, 5.395], [3.779, 1.258, 5.395], [1.26, 5.036, 6.142], [1.256, -0.003, 6.14], [1.261, 2.516, 6.143], [3.779, 5.034, 6.323], [3.776, 0.001, 6.323], [3.776, 2.518, 6.322], [0.091, 5.037, 7.134], [2.429, 5.037, 7.134], [2.426, 7.556, 7.132], [0.091, 2.517, 7.131], [0.09, 7.552, 7.134], [2.427, 2.52, 7.135], [0.447, 3.777, 7.942], [2.07, 3.779, 7.944], [2.067, 1.26, 7.94], [0.446, 1.258, 7.94], [2.07, 6.296, 7.94], [0.45, 6.294, 7.942], [0.028, 3.775, 8.957], [2.493, 3.78, 8.954], [2.488, 1.256, 8.952], [0.022, 1.257, 8.951], [2.497, 6.296, 8.952], [0.02, 6.294, 8.949], [2.478, 5.558, 11.604], [4.946, 4.01, 11.659], [0.917, 1.469, 11.629], [3.452, 0.634, 11.799], [0.147, 6.501, 12.373], [2.625, 3.15, 12.391], [4.655, 2.304, 13.702], [2.148, 6.211, 13.936], [4.768, 4.803, 14.252], [2.221, 1.126, 14.202], [4.764, -0.094, 14.755], [2.246, 3.748, 14.79], [3.399, 5.719, 16.235], [3.554, 1.941, 16.236], [1.038, 5.729, 16.27], [0.867, 1.949, 16.215], [4.723, 0.026, 17.632], [4.726, 3.74, 17.73], [2.206, 0.085, 17.683], [2.209, 3.815, 17.64], [3.479, 5.701, 19.016], [3.457, 1.926, 19.125], [0.93, 5.702, 19.012], [0.951, 1.924, 19.118]]}}], "notes_on_the_results": {"notes": ["at hole barriers under 0.59 eV the Fermi level is inside r²SCAN's own valence band, whose holes may hold the barrier up", "the search could add or remove atoms at the chemical potentials given, as if from a reservoir, and the interface energy includes what that gained; had the two crystals been their only source, with pure elements left over, the same cells would give 2.78 J/m², or less if those elements reacted in turn"]}, "run_times": ["structure search with the learned potential PET-MAD, 3 runs (124 to 168 atoms): 765 to 1,063 s each on 16 vCPUs (AMD EPYC).", "r²SCAN relaxation in our DFT code, 2 runs (124 to 168 atoms): 479 to 658 s each on 16 vCPUs (Intel Xeon).", "r²SCAN single point in our DFT code, 2 runs (124 to 168 atoms): 479 to 702 s each on 16 vCPUs (Intel Xeon)."]}